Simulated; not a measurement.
{"formula": "BiRhTeO6", "space_group": "P-31c", "property": "refractive index and optical absorption", "method": {"name": "r²SCAN by independent particles, moved to HSE06's gap, without excitons, local fields, phonons or spin–orbit coupling", "program": "dft", "known_error": "In our tests on 54 crystals with direct gaps over 1.2 eV, it missed the refractive index measured below the gap by 3% on average, while Abbe numbers were about a quarter too high, and absorption near the edge was often only half the measured."}, "notes": ["If p, d or f levels of Bi and Te form a band edge, spin–orbit coupling mixes them, which can brighten a weak or forbidden transition, though not one that parity forbids, and can shrink the spread between polarisations.", "If this gap lies between the filled and the empty d levels of Rh, excitations within that shell can absorb light far below it.", "The onsets share the error of HSE06's gap. In our tests on 13 compounds of Ru, Rh or Os without moments, to which it gave under 2.3 eV, HSE06's gap was always wider than the measured one, by 0.35 eV on average.", "The remaining notes are on the crystal's structure and ground state.", "In our tests on compounds of Rh, Ir, Pd, Pt or Au with oxygen or a halogen, the gap in r²SCAN was typically 30 to 50% narrower than HSE06's, which may itself be too wide.", "With spin–orbit coupling a gap in r²SCAN is usually too narrow, so it needn't be nearer the real one than the gap without."], "caution": "Some of these results are doubtful; see the notes after them.", "values": {"refractive_index_at_long_wavelengths": 2.31, "electronic_permittivity": 5.35, "refractive_index_at_589_nm": 2.43, "refractive_index_at_589_nm_by_polarisation": {"across c": 2.47, "along c": 2.34}, "birefringence_at_long_wavelengths": 0.111, "birefringence_at_589_nm": 0.133, "abbe_number": null, "onset_of_direct_absorption_at_1_per_μm_eV": 2.74, "onset_above_band_gap_eV": 0.15, "onset_of_direct_absorption_at_10_per_μm_eV": 3.89, "direct_absorption_at_589_nm_per_μm": 0, "efficiency_of_an_ideal_solar_cell_0.5_μm_thick_by_direct_absorption_percent": 7.5}, "structure": {"cell": {"a": 5.24, "c": 9.946}, "sites": [["Bi", "2b", 0, 0, 0], ["Rh", "2c", "1/3", "2/3", 0.25], ["Te", "2d", "2/3", "1/3", 0.25], ["O", "12i", 0.012, 0.3706, 0.6414]], "relaxed_in": "r²SCAN", "starting_structure": "a calculated one from the Alexandria database"}, "ground_state": {"method": "r²SCAN", "program": "dft", "energy_above_hull_meV_per_atom": 0, "magnetic_order": "none"}, "notes_on_the_results": {"notes": ["Every transition is moved up by 1.20 eV, which makes the least direct gap 2.71 eV, as in HSE06. The band gap in HSE06 is 2.59 eV, and without phonons nothing is absorbed between the two.", "The transition across r²SCAN's least direct gap, at M, is weak: its Kane energy 2|p|²/m is 0.14 eV, as a mean over polarisations (0.21 across c and 0.00 along c). The first transition at that point whose mean Kane energy is 1 eV or more lies 2.76 eV higher.", "Some polarisation reaches 1 per μm at 2.73 eV, and at 2.93 eV all of them do, a spread of 0.20 eV. By axis, it is first reached at 2.73 eV across c and 2.93 eV along c.", "Up to 10 eV, the mean ε₂, smoothed, has peaks of 3.8 at 4.6 eV and 7.7 at 6.7 eV.", "The mean index rises by 0.1170 from 656 to 486 nm, for an Abbe number of 12.2, which doesn't count, since the crystal absorbs at or near those wavelengths.", "Sunlight (AM1.5G) offers 5.1 mA/cm² above the band gap of 2.59 eV, of which a film 500 nm thick on a mirror, with no reflection at its front, absorbs 3.6 by direct transitions. With only the radiative loss of a perfect absorber with that gap, a film's efficiency would be 7.5%.", "Spin–orbit coupling, which is left out, narrows the least direct gap by 0.25 eV, and may move the onsets by as much."]}, "run_times": {"this_property": ["HSE06 single point with band energies (18 atoms, 75 k-points, bands at 3 k-points): 35 s on 16 vCPUs (AMD EPYC).", "r²SCAN single point with independent-particle optics, 2 runs (18 atoms, 75 k-points): 14 s (1 k-point for the optics, 36 empty bands) and 4.5 min (63 empty bands) on 4 vCPUs (AMD EPYC).", "Together these used 28 vCPU-minutes."]}}